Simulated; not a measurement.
{"formula": "MgZn7Se8", "space_group": "F-43m", "property": "a dopant's or impurity's charge states, levels and formation energy", "of": {"defect": "Ir on Zn's site", "site": ["Zn", "4b", 0.5, 0.5, 0.5]}, "series": ["Guests on Zn's site in MgZn7Se8 (F-43m)", "Ir on Zn's site in different crystals"], "results": {"r²SCAN": {"method": {"name": "r²SCAN supercell at one k-point, searched from several starting structures in PBEsol, corrected for its size, and set against HSE06's band edges, with the energies of the states that are stable or nearly so from a larger supercell of 128 atoms", "program": "VASP 6.6.1 for the supercells and the alignment of the band edges, and our DFT code for the host's permittivities, gap in HSE06 and competing phases, with our own scripts for the search, the relaxations and the size correction", "known_error": "As it's run here, against 33 measured levels of 4d and 5d metals on a site (21 in Si or Ge), this method was 0.18 eV off on average, or 14% of the gap (35% at worst), and mostly too high, where guessing mid-gap is 26% off. Any that it didn't find in the gap (5) count as at its edge. That passed our mark. The tests of the method as it's run here weren't blind: the calculation, and our rules for which values count, were refined after results on those cases had been seen, though nothing was fitted to them. Formation energies were checked only for 8 interstitial 3d metals in Si, and were 0.43 eV (16%) from measured ones on average, and mostly too low.", "formation_energies": "They are VASP's, all raised by 0.04 eV, which is our DFT code's difference from it on single points at a charge of 0, each with its own elements. That is because VASP's PAW files here are lighter."}, "values": {"host_band_gap_in_HSE06_eV": 2.5, "stable_charges": [2, 1, 0, -1], "transition_levels": [{"charges": "+2/+1", "above_valence_band_eV": 0.39, "below_conduction_band_eV": 2.11}, {"charges": "+1/0", "above_valence_band_eV": 0.84, "below_conduction_band_eV": 1.66}, {"charges": "0/-1", "above_valence_band_eV": 2.26, "below_conduction_band_eV": 0.23}], "formation_energy_with_fermi_level_at_valence_band_top_eV": {"+3": 1.33, "+2": 1.24, "+1": 1.63, "0": 2.47, "-1": 4.73, "-2": 7.95}, "formation_energy_with_fermi_level_in_mid_gap_eV": 2.47, "growth_for_these_energies": {"favours_the_defect": "most", "chemical_potentials_from_elements_at_0_K_eV": {"Ir": 0.0, "Zn": -1.08}, "in_equilibrium_with": ["the phases into which the crystal would decompose, in its place", "elemental Ir", "solid IrSe₂ from the Materials Project", "solid ZnSe from the Materials Project"]}, "unpaired_electrons": {"+2": 1, "+1": 2, "0": 3, "-1": 2}}, "bader_charges": {"method": "Bader's partition of r²SCAN's density in our DFT code, on VASP's structures and spins, in units of e. They are usually much smaller than formal charges.", "by_the_cell's_charge": {"+2": {"guest": 0.31, "atom_that_it_replaces": 0.84, "nearest_neighbours": [{"element": "Se", "count": 4, "mean_charge": -0.52, "in_the_perfect_crystal": -0.84}]}, "+1": {"guest": 0.29, "atom_that_it_replaces": 0.84, "nearest_neighbours": [{"element": "Se", "count": 4, "mean_charge": -0.61, "in_the_perfect_crystal": -0.84}]}, "0": {"guest": 0.26, "atom_that_it_replaces": 0.84, "nearest_neighbours": [{"element": "Se", "count": 4, "mean_charge": -0.69, "in_the_perfect_crystal": -0.84}]}, "−1": {"guest": 0.04, "atom_that_it_replaces": 0.84, "nearest_neighbours": [{"element": "Se", "count": 4, "mean_charge": -0.72, "in_the_perfect_crystal": -0.84}]}}}, "second_code": {"method": "Our DFT code repeated the stable states in r²SCAN as single points on VASP's structures and spins, with its own PAW files and its own energies of the elements. It then searched each for a lower electronic state, with the spin free and the atoms held. The structures, the band edges, any change in a larger supercell and any hydrogen-like estimate are taken from the first calculation, so those aren't checked.", "levels_above_valence_band": {"(+2/+1)": {"VASP_eV": 0.39, "dft_eV": 0.4, "difference_as_percent_of_the_gap": 0.4}, "(+1/0)": {"VASP_eV": 0.84, "dft_eV": 0.83, "difference_as_percent_of_the_gap": -0.4}, "(0/−1)": {"VASP_eV": 2.26, "dft_eV": 2.29, "difference_as_percent_of_the_gap": 1.0}}, "formation_energy_from_the_elements_in_mid_gap": {"VASP_eV": 3.51, "dft_eV": 3.55, "difference_as_percent": 1.1}, "search_by_charge": {"+2": "It found no state more than 0.05 eV lower.", "+1": "It found no state more than 0.05 eV lower.", "0": "It found no state more than 0.05 eV lower.", "−1": "It found no state more than 0.05 eV lower."}}}, "HSE06": {"method": {"name": "HSE06 supercell at one k-point, with the atoms relaxed from where r²SCAN left them after a search in PBEsol, and corrected for its size, with r²SCAN's changes of energy in a larger supercell of 128 atoms", "program": "Our DFT code, after the semilocal runs in VASP 6.6.1, with our own scripts for the search, the relaxations and the size correction", "known_error": "As it's run here, against 33 measured levels of 4d and 5d metals on a site (21 in Si or Ge), this method was 0.12 eV off on average, or 10% of the gap (32% at worst), and mostly too high, where guessing mid-gap is 26% off. Any that it didn't find in the gap (6) count as at its edge. That passed our mark. The tests of the method as it's run here weren't blind: the calculation, and our rules for which values count, were refined after results on those cases had been seen, though nothing was fitted to them."}, "values": {"host_band_gap_eV": 2.5, "stable_charges": [2, 1, 0, -1], "transition_levels": [{"charges": "+2/+1", "above_valence_band_eV": 0.2, "below_conduction_band_eV": 2.29}, {"charges": "+1/0", "above_valence_band_eV": 0.69, "below_conduction_band_eV": 1.81}, {"charges": "0/-1", "above_valence_band_eV": 2.31, "below_conduction_band_eV": 0.18}], "capture_of_a_carrier": {"charge_before": 1, "captures": "electron", "zero_phonon_line_eV": 1.81, "relaxation_energy_eV": 0.31, "mean_phonon_energy_meV": 24, "huang_rhys_factor": 12.6, "classical_barrier_to_nonradiative_capture_eV": 1.82, "emission_peak_if_radiative_eV": 1.5, "emission_width_at_300_K_eV": 0.31}}}, "DD-RSH-CAM": {"method": {"name": "DD-RSH-CAM supercell at one k-point, with the atoms relaxed from where r²SCAN left them after a search in PBEsol, and corrected for its size, with r²SCAN's changes of energy in a larger supercell of 128 atoms", "program": "Our DFT code, after the semilocal runs in VASP 6.6.1, with our own scripts for the search, the relaxations and the size correction", "known_error": "As it's run here, against 31 measured levels of 4d and 5d metals on a site (21 in Si or Ge), this method was 0.17 eV off on average, or 13% of the gap (32% at worst), and mostly too high, where guessing mid-gap is 25% off. Any that it didn't find in the gap (6) count as at its edge. That passed our mark. It gave no value for 2 more. The tests of the method as it's run here weren't blind: the calculation, and our rules for which values count, were refined after results on those cases had been seen, though nothing was fitted to them."}, "values": {"host_band_gap_eV": 3.2, "stable_charges": [2, 1, 0, -1], "transition_levels": [{"charges": "+2/+1", "above_valence_band_eV": 0.35, "below_conduction_band_eV": 2.85}, {"charges": "+1/0", "above_valence_band_eV": 0.81, "below_conduction_band_eV": 2.39}, {"charges": "0/-1", "above_valence_band_eV": 2.72, "below_conduction_band_eV": 0.48}], "capture_of_a_carrier": {"charge_before": 1, "captures": "electron", "zero_phonon_line_eV": 2.39, "relaxation_energy_eV": 0.36, "mean_phonon_energy_meV": 25, "huang_rhys_factor": 14.2, "classical_barrier_to_nonradiative_capture_eV": 2.89, "emission_peak_if_radiative_eV": 2.03, "emission_width_at_300_K_eV": 0.33}}}}, "formation_energy_from_the_elements_in_mid_gap": {"about": "The guest comes from its element at 0 K, and any atom that it replaces returns to its own, so no compound limits their chemical potentials. The Fermi level is in the middle of HSE06's gap, and each method has its own lowest charge there. The elements have r²SCAN's structures and magnetic orders in each method, but for weak moments and moves worth under 0.05 eV, and any change that r²SCAN found in a larger supercell is added in each. Unless it's noted otherwise, the r²SCAN and rev-vdW-DF2 values are VASP's, shifted by our DFT code's difference from it on single points in r²SCAN. The HSE06 value comes from the same code and supercells as its levels, with no dispersion forces. The rev-vdW-DF2 value comes from single points in VASP on r²SCAN's structures and spins, at each charge within 0.5 eV of the lowest in r²SCAN. HSE06's and rev-vdW-DF2's formation energies haven't been checked against measurements. HSE06's value rests on elemental Ir, and a hybrid is poorly suited to a metal with partly filled d bands.", "r²SCAN": {"program": "VASP, shifted towards our DFT code", "charge": 0, "energy_eV": 3.55}, "HSE06": {"program": "our DFT code", "charge": 0, "energy_eV": 3.33, "by_charge_with_fermi_level_at_valence_band_top_eV": {"+2": 2.44, "+1": 2.64, "0": 3.33, "−1": 5.64}}, "rev-vdW-DF2": {"program": "VASP, shifted towards our DFT code", "charge": 0, "energy_eV": 3.8}, "agreement": {"on_the_sign": "they agree", "spread_eV": 0.47, "spread_as_percent_of_the_mean_size": 13}}, "explaining_quantities": {"about": "These are for the first supercell, and the charges that came out stable, except those whose energy is only an estimate. Each functional relaxes from the last one's structure, and stops once it's predicted to gain under 8 meV more (16 in r²SCAN, after its first step), so distances may be a few hundredths of an Å off its own minimum, or still the last one's. One k-point can split bonds that should be equal, by as much as 6% for a soft centre in a narrow gap, and so a splitting of that size doesn't show a real distortion. A guest's move off its site may be false too. Orbitals are Kohn–Sham ones at the supercell's one k-point, which misses the band edges, and count from that functional's own valence-band top with no correction for the cell's charge, so they aren't transition levels. The nearest atoms needn't all be bonded.", "host_band_edges_on_r²SCAN's_structure_with_the_mean_potentials_aligned": {"r²SCAN": {"valence_band_top_eV": 0.0, "conduction_band_bottom_eV": 1.95}, "HSE06": {"valence_band_top_eV": -0.34, "conduction_band_bottom_eV": 2.16}}, "host_static_permittivity_in_r²SCAN_principal_values": [9.2, 9.2, 9.2], "r²SCAN": {"moments_and_shares": "within VASP's atomic spheres", "nearest_atoms_of_the_replaced_atom_Å": {"Se": [2.47, 2.47, 2.47, 2.47]}, "by_charge": {"+2": {"nearest_atoms_Å": {"Se": [2.4, 2.41, 2.41, 2.44]}, "guest_off_its_site_Å": 0.02, "largest_move_of_a_host_atom_Å": 0.1, "the_cell's_moment_μB": 1, "moment_on_the_guest_μB": 0.55, "highest_filled_orbital": {"eV": 0.11, "percent_on_the_guest": 45}, "lowest_empty_orbital": {"eV": 0.65, "percent_on_the_guest": 46}}, "+1": {"nearest_atoms_Å": {"Se": [2.42, 2.45, 2.47, 2.5]}, "guest_off_its_site_Å": 0.05, "largest_move_of_a_host_atom_Å": 0.09, "the_cell's_moment_μB": 2, "moment_on_the_guest_μB": 1.15, "highest_filled_orbital": {"eV": 0.44, "percent_on_the_guest": 40}, "lowest_empty_orbital": {"eV": 0.75, "percent_on_the_guest": 49}}, "0": {"nearest_atoms_Å": {"Se": [2.51, 2.51, 2.51, 2.52]}, "guest_off_its_site_Å": 0.01, "largest_move_of_a_host_atom_Å": 0.05, "the_cell's_moment_μB": 3, "moment_on_the_guest_μB": 1.8, "highest_filled_orbital": {"eV": 0.6, "percent_on_the_guest": 44}, "lowest_empty_orbital": {"eV": 1.76, "percent_on_the_guest": 70}}, "-1": {"nearest_atoms_Å": {"Se": [2.47, 2.52, 2.52, 2.52]}, "guest_off_its_site_Å": 0.24, "largest_move_of_a_host_atom_Å": 0.25, "the_cell's_moment_μB": 2, "moment_on_the_guest_μB": 1.32, "highest_filled_orbital": {"eV": 1.58, "percent_on_the_guest": 70}, "lowest_empty_orbital": {"eV": 2.59, "percent_on_the_guest": 74}}}}, "HSE06": {"moments_and_shares": "Hirshfeld's and Voronoi's, in our DFT code", "nearest_atoms_of_the_replaced_atom_Å": {"Se": [2.47, 2.47, 2.47, 2.47]}, "by_charge": {"+2": {"nearest_atoms_Å": {"Se": [2.38, 2.38, 2.38, 2.42]}, "guest_off_its_site_Å": 0.05, "largest_move_of_a_host_atom_Å": 0.13, "the_cell's_moment_μB": 1, "moment_on_the_guest_μB": 0.56, "highest_filled_orbital": {"eV": 0.0, "percent_on_the_guest": 30}, "lowest_empty_orbital": {"eV": 1.17, "percent_on_the_guest": 38}}, "+1": {"nearest_atoms_Å": {"Se": [2.4, 2.43, 2.44, 2.47]}, "guest_off_its_site_Å": 0.05, "largest_move_of_a_host_atom_Å": 0.13, "the_cell's_moment_μB": 2, "moment_on_the_guest_μB": 1.21, "highest_filled_orbital": {"eV": 0.34, "percent_on_the_guest": 26}, "lowest_empty_orbital": {"eV": 1.32, "percent_on_the_guest": 41}}, "0": {"nearest_atoms_Å": {"Se": [2.49, 2.49, 2.49, 2.49]}, "guest_off_its_site_Å": 0.01, "largest_move_of_a_host_atom_Å": 0.02, "the_cell's_moment_μB": 3, "moment_on_the_guest_μB": 1.94, "highest_filled_orbital": {"eV": 0.53, "percent_on_the_guest": 30}, "lowest_empty_orbital": {"eV": 2.48, "percent_on_the_guest": 54}}, "-1": {"nearest_atoms_Å": {"Se": [2.45, 2.5, 2.5, 2.51]}, "guest_off_its_site_Å": 0.26, "largest_move_of_a_host_atom_Å": 0.24, "the_cell's_moment_μB": 2, "moment_on_the_guest_μB": 1.42, "highest_filled_orbital": {"eV": 1.56, "percent_on_the_guest": 54}, "lowest_empty_orbital": {"eV": 3.42, "percent_on_the_guest": 44}}}}, "DD-RSH-CAM": {"moments_and_shares": "Hirshfeld's and Voronoi's, in our DFT code", "nearest_atoms_of_the_replaced_atom_Å": {"Se": [2.47, 2.47, 2.47, 2.47]}, "by_charge": {"+2": {"nearest_atoms_Å": {"Se": [2.37, 2.37, 2.37, 2.41]}, "guest_off_its_site_Å": 0.06, "largest_move_of_a_host_atom_Å": 0.14, "the_cell's_moment_μB": 1, "moment_on_the_guest_μB": 0.61, "highest_filled_orbital": {"eV": -0.09, "percent_on_the_guest": 25}, "lowest_empty_orbital": {"eV": 1.62, "percent_on_the_guest": 38}}, "+1": {"nearest_atoms_Å": {"Se": [2.39, 2.42, 2.44, 2.47]}, "guest_off_its_site_Å": 0.05, "largest_move_of_a_host_atom_Å": 0.14, "the_cell's_moment_μB": 2, "moment_on_the_guest_μB": 1.31, "highest_filled_orbital": {"eV": 0.26, "percent_on_the_guest": 21}, "lowest_empty_orbital": {"eV": 1.74, "percent_on_the_guest": 39}}, "0": {"nearest_atoms_Å": {"Se": [2.49, 2.49, 2.49, 2.49]}, "guest_off_its_site_Å": 0.0, "largest_move_of_a_host_atom_Å": 0.02, "the_cell's_moment_μB": 3, "moment_on_the_guest_μB": 2.05, "highest_filled_orbital": {"eV": 0.42, "percent_on_the_guest": 24}, "lowest_empty_orbital": {"eV": 3.23, "percent_on_the_guest": 53}}, "-1": {"nearest_atoms_Å": {"Se": [2.45, 2.5, 2.5, 2.51]}, "guest_off_its_site_Å": 0.27, "largest_move_of_a_host_atom_Å": 0.25, "the_cell's_moment_μB": 2, "moment_on_the_guest_μB": 1.49, "highest_filled_orbital": {"eV": 1.61, "percent_on_the_guest": 52}, "lowest_empty_orbital": {"eV": 4.12, "percent_on_the_guest": 2}}}}}, "structure": {"host": {"relaxed_in": "r²SCAN", "relaxed_by": "our DFT code", "cell": {"a": 11.404}, "sites": [["Mg", "4a", 0, 0, 0], ["Zn", "4b", 0.5, 0.5, 0.5], ["Zn", "24g", 0.0001, 0.25, 0.25], ["Se", "16e", 0.128, 0.128, 0.128], ["Se", "16e", 0.6251, 0.6251, 0.6251]], "starting_structure": "an ordered model of a disordered alloy, made by putting other elements into a structure from the Materials Project or the Crystallography Open Database and relaxing it with the learned potential PET-OMat"}, "defect_in_r²SCAN": {"supercell_vectors_Å": [[0.0, 11.404, 0.0], [-11.404, 0.0, 0.0], [0.0, 0.0, 11.404]], "the_16_nearest_atoms_from_the_guest_by_charge_Å": {"+2": [["Se", 1.41, -1.33, -1.42], ["Se", -1.33, 1.42, -1.42], ["Se", 1.42, 1.42, 1.34], ["Se", -1.41, -1.41, 1.42], ["Zn", 2.9, -2.86, 0.04], ["Zn", -2.86, 2.9, 0.04], ["Zn", -0.04, -2.86, -2.9], ["Zn", -2.87, -0.04, -2.9], ["Zn", 2.9, -0.04, 2.87], ["Zn", -0.04, 2.9, 2.87], ["Zn", -2.89, -2.89, -0.05], ["Zn", 0.05, -2.89, 2.89], ["Zn", -2.89, 0.05, 2.89], ["Zn", 2.91, 0.09, -2.91], ["Zn", 0.09, 2.91, -2.91], ["Zn", 2.91, 2.91, -0.09]], "+1": [["Se", 1.42, 1.39, 1.38], ["Se", 1.49, -1.43, -1.33], ["Se", -1.44, 1.48, -1.35], ["Se", -1.43, -1.43, 1.47], ["Zn", -0.03, -2.87, -2.79], ["Zn", -2.88, -0.03, -2.81], ["Zn", 0.02, 2.88, -2.82], ["Zn", 2.89, 0.03, -2.82], ["Zn", -0.04, 2.85, 2.88], ["Zn", 2.87, -0.05, 2.89], ["Zn", 2.89, 2.88, -0.01], ["Zn", -2.89, -2.89, 0.03], ["Zn", 0.02, -2.89, 2.9], ["Zn", -2.89, 0.02, 2.91], ["Zn", -2.91, 2.9, 0.09], ["Zn", 2.91, -2.91, 0.1]], "0": [["Se", 1.45, 1.44, 1.46], ["Se", -1.46, -1.45, 1.45], ["Se", -1.46, 1.44, -1.46], ["Se", 1.45, -1.45, -1.46], ["Zn", 2.85, 2.85, -0.01], ["Zn", -0.02, 2.85, 2.86], ["Zn", 0.0, 2.85, -2.86], ["Zn", -2.86, 2.85, 0.0], ["Zn", 2.86, -2.86, 0.01], ["Zn", -0.02, -2.86, -2.87], ["Zn", 2.86, -0.02, 2.87], ["Zn", -0.01, -2.87, 2.87], ["Zn", 2.87, 0.01, -2.87], ["Zn", -2.87, -0.02, -2.87], ["Zn", -2.88, -2.87, 0.01], ["Zn", -2.88, 0.0, 2.87]], "-1": [["Se", -1.42, -1.42, 1.44], ["Se", 1.57, -1.22, -1.55], ["Se", -1.22, 1.57, -1.55], ["Se", 1.56, 1.56, 1.24], ["Zn", -2.75, -2.74, -0.11], ["Zn", 0.13, -2.75, 2.77], ["Zn", -2.75, 0.13, 2.76], ["Zn", 0.18, -2.67, -2.96], ["Zn", -2.67, 0.18, -2.96], ["Zn", 2.97, -2.66, -0.16], ["Zn", -2.67, 2.97, -0.17], ["Zn", 2.97, 0.18, 2.68], ["Zn", 0.18, 2.97, 2.68], ["Zn", 2.98, 2.98, -0.12], ["Zn", 0.12, 2.99, -2.98], ["Zn", 2.98, 0.13, -2.99]]}}}, "notes": {"on all the methods": ["Charges from +3 to −3 were calculated, in a supercell of 64 atoms whose images lie 11.4 Å apart. There, at one mean-value k-point, away from Γ, VASP relaxed 80 defect structures with PBEsol, and then, with r²SCAN, the best at each charge that the defect held. A relaxation stops, often at its first step in the second functional, once it is predicted to gain under 4 meV more in the first or 8 meV in the second (16 after its first step), and that gain is counted. One that runs out of steps may have up to 50 meV left. The size correction (after Kumagai and Oba) uses a static permittivity of 9.2. Of the structures in PBEsol, 20 began from random distortions on the reported site, at charges of +3, +2, +1, 0 and −1. Where PBEsol left other forms near the best there, the lowest few were relaxed in r²SCAN too. Last, two in PBEsol began from the best structure of a nearby charge. That stage found no clearly lower state that is counted. Each of two sites of Zn had its own search through the charges. The numbers here are for the site Zn1, on which the defect costs least in r²SCAN, to within 0.05 eV, at a charge of 0.", "The levels on the other site are only for information, and are from r²SCAN's energies in the first supercell, counted from HSE06's valence-band top. On Zn2 it costs 0.06 eV more in mid-gap, and has (+2/+1) at 0.43 eV; (+1/0) at 0.89 eV; (0/−1) at 2.12 eV.", "Only the nearest neighbours are listed, so longer bonds may be left out.", "An element's sites are numbered in the order in which the structure lists them.", "Every value leaves out spin–orbit coupling, which in r²SCAN narrows the host's gap by 0.12 eV (6%). It is strong in the 5d shell of Ir, so any level or spin that involves that shell is less sure.", "The host was relaxed with its symmetry kept. On a coarser k-mesh that both codes took, VASP's gap with the supercell's PAW files differs from our DFT code's in HSE06 by −0.019 eV (−0.7%), and in DD-RSH-CAM by −0.023 eV (−0.7%).", "DD-RSH-CAM's share of exact exchange comes from the electronic permittivity in r²SCAN, and wasn't made self-consistent. Fitted to the screening in the random-phase approximation on r²SCAN's bands, its inverse range is 1.22 Å⁻¹.", "The search can still miss a lower structure. In 91 settled defects of a random sample, twelve further random starting structures at each charge that they held lowered the least energy at some Fermi level by over 0.1 eV in 11, in r²SCAN's first supercell. The median of those falls was 0.4 eV (17% of the gap), and the largest 1.9 eV. Counting unstable charges too, 27 of 424 states fell by over 0.1 eV. This record's values include no such further random structures.", "To scale any error here, 0.1 eV is 4% of this crystal's gap in HSE06. The tests and other runs of ours that the methods' notes cite mostly used earlier builds of the programs."], "on r²SCAN": ["Aligned by the mean electrostatic potential, HSE06's valence-band top lies 0.34 eV below r²SCAN's, and its conduction-band bottom 0.20 eV above r²SCAN's, whose gap is 1.95 eV with the supercell's settings. Unless it is said below, a deep level stays put while those edges move, so its depth changes by that edge's shift.", "With r²SCAN, VASP also relaxed the states that are stable or nearly so in a larger supercell, of 128 atoms whose images lie 16.1 Å apart, and corrected them likewise. That changed their energies by +0.18 eV at +3, +0.16 eV at +2, +0.06 eV at +1, 0.00 eV at 0 and +0.14 eV at −1. The results include those changes, while the structures and the relaxation that follows a capture are the first cell's. Any other charge takes the change of the nearest one that was repeated. Counting from the valence-band top, the first cell alone gave (+2/+1) at 0.49 eV; (+1/0) at 0.89 eV; (0/−1) at 2.12 eV. A still larger cell might move (0/−1) by up to as much again, either way.", "At a charge of +1, with two unpaired electrons and 73% of the atoms' spin on one Ir, it has 4 Se at 2.42 to 2.50 Å, where Zn had 4 Se at 2.47 Å. At a charge of 0, with three unpaired electrons and 75% of the atoms' spin on one Ir, it has 4 Se at 2.51 Å, where Zn had 4 Se at 2.47 Å. At a charge of +2, with one unpaired electron and 68% of the atoms' spin on one Ir, it has 4 Se at 2.40 to 2.44 Å, where Zn had 4 Se at 2.47 Å. At a charge of −1, with two unpaired electrons and 81% of the atoms' spin on one Ir, it has 4 Se at 2.47 to 2.52 Å, where Zn had 4 Se at 2.47 Å.", "These energies put the crystal 8 meV per atom above its competing phases of other formulas, which is within the functional's error, so it is taken as level with them, which narrows the chemical potentials' range or fixes them.", "Of that relaxation, 0.08 eV is the correction for the cell's size, mostly for the ions' polarisation beyond it. The motion and its forces are only those within the cell. By the forces that set off that motion, the phonons' mean energy is 24 meV, and so the Huang–Rhys factor is 9.1. That makes the band 0.17 eV wide at half its height in the cold, and 0.26 eV at 300 K. The two states' parabolas cross 2.3 eV up, which is the classical barrier to capture without light. Any error in HSE06's gap passes into these energies. Stiff modes rule the phonons' mean energy, so the Huang–Rhys factor is a lower bound. This isn't the light of a transition within Ir's own d or f shells, which wasn't calculated. In our tests of an earlier version of this method in GaN, emission peaks were 0.15 to 0.9 eV too low, or 4 to 26% of its gap.", "Where Ir has a partly filled d or f shell, its levels are less sure, since r²SCAN misplaces such a shell.", "With the Fermi level at the valence-band top, the formation energy is 11.63 eV at a charge of −3. By these runs that charge is never stable, and in a larger cell the defect may not keep it.", "HSE06 often makes so wide a gap too narrow, by a few tenths of an eV or, in the widest, by over 2 eV, so levels may lie further from one edge or both than is given, and one just inside the true gap may be missed. The edges' error also passes into the formation energies of charged states, and of those with a shallow or localised carrier.", "The chemical potentials rest on energies at 0 K in r²SCAN, by our DFT code, of the elements, the host and any competing phases, each relaxed within its symmetry and searched for lower magnetic states in small cells. Those phases were picked from lists of known and predicted crystals by earlier calculations and learned potentials' estimates, so one may have been missed. Unmeasured cells that seem to be only the host with a little of the guest weren't counted."], "on HSE06": ["Our DFT code then relaxed the perfect cell and eight of the defect's structures in HSE06, on the same lattice. The perfect cell's atoms hardly moved. The valence-band top and the gap of 2.50 eV are HSE06's by our DFT code for the crystal's own cell, whose atoms were relaxed likewise, but on a k-mesh and with its symmetry kept. That hardly changed the gap.", "At each structure's end our DFT code searched for a lower electronic state, with the net spin free. The atoms were held in that search, so it can miss a state that is lower only once they have moved. For the states that count it found none more than 0.03 eV lower.", "With r²SCAN, VASP also relaxed the states that are stable or nearly so in a larger supercell, of 128 atoms whose images lie 16.1 Å apart, and corrected them likewise. That changed their energies by +0.18 eV at +3, +0.16 eV at +2, +0.06 eV at +1, 0.00 eV at 0 and +0.14 eV at −1. HSE06 wasn't run in that cell, and its energies at those charges are given the same changes. A still larger cell might move a level by up to as much again, either way. Any other charge takes the change of the nearest one that was repeated.", "As the Fermi level rises through the gap, the defect's charge goes from +2 to +1, then 0, then −1. (+2/+1) lies 0.20 eV above the valence-band top and 2.29 eV below the conduction-band bottom. (+1/0) lies 0.69 eV above the valence-band top and 1.81 eV below the conduction-band bottom. (0/−1) lies 2.31 eV above the valence-band top and 0.18 eV below the conduction-band bottom.", "Counting from the valence-band top, the study from r²SCAN's energies, in the same gap, has (+2/+1) at 0.39 eV; (+1/0) at 0.84 eV; (0/−1) at 2.26 eV.", "At a charge of +1, with two unpaired electrons and 60% of the atoms' spin on one Ir, it has 4 Se at 2.40 to 2.47 Å, where Zn had 4 Se at 2.47 Å. At a charge of +2, with one unpaired electron and 54% of the atoms' spin on one Ir, it has 4 Se at 2.38 to 2.42 Å, where Zn had 4 Se at 2.47 Å. At a charge of 0, with three unpaired electrons and 64% of the atoms' spin on one Ir, it has 4 Se at 2.49 Å, where Zn had 4 Se at 2.47 Å. At a charge of −1, with two unpaired electrons and 71% of the atoms' spin on one Ir, it has 4 Se at 2.45 to 2.51 Å, where Zn had 4 Se at 2.47 Å, and lies 0.3 Å off the site.", "The defect's own relaxation in HSE06 gained 0.04 eV at +3, 0.04 eV at +2, 0.03 eV at +1, 0.02 eV at 0, 0.02 eV at −1, 0.03 eV at −2 and 1.02 eV at −3.", "At a charge of +1 the defect can capture an electron from the conduction-band bottom, which frees 1.81 eV. The atoms then move, by 2.7 amu^½ Å in mass-weighted distance, and give 0.31 eV to phonons, so the emission peaks at 1.50 eV. Of that relaxation, 0.08 eV is the correction for the cell's size, mostly for the ions' polarisation beyond it. The motion and its forces are only those within the cell. By the forces that set off that motion, the phonons' mean energy is 24 meV, and so the Huang–Rhys factor is 13. That makes the band 0.20 eV wide at half its height in the cold, and 0.31 eV at 300 K. The two states' parabolas cross 1.8 eV up, which is the classical barrier to capture without light. Any error in HSE06's gap passes into these energies. Stiff modes rule the phonons' mean energy, so the Huang–Rhys factor is a lower bound. This isn't the light of a transition within Ir's own d or f shells, which wasn't calculated. This hybrid's light, as it's calculated here, wasn't checked against measurement.", "Where Ir has a partly filled d or f shell, its levels are less sure, since its starting structures and spins come from semilocal functionals, and a hybrid too can misplace such a shell. That near the valence-band top, and at so high a charge, (+2/+1) may not lie in the gap at all, given the error of the correction for the cell's size.", "HSE06 often makes so wide a gap too narrow, by a few tenths of an eV or, in the widest, by over 2 eV, so levels may lie further from one edge or both than is given, and one just inside the true gap may be missed."], "on DD-RSH-CAM": ["Our DFT code then relaxed the perfect cell and eight of the defect's structures in DD-RSH-CAM, on the same lattice. The perfect cell's atoms moved by up to 0.01 Å, which gained 0.02 eV, and the defect's structures were given the same moves beforehand. The valence-band top and the gap of 3.20 eV are DD-RSH-CAM's by our DFT code for the crystal's own cell, whose atoms were relaxed likewise, but on a k-mesh and with its symmetry kept. That hardly changed the gap. DD-RSH-CAM's share of exact exchange falls from 100% at short range to 16% at long range, which is the inverse of the crystal's electronic permittivity, and is half way between at 0.4 Å.", "At each structure's end our DFT code searched for a lower electronic state, with the net spin free. The atoms were held in that search, so it can miss a state that is lower only once they have moved. For the states that count it found none more than 0.03 eV lower.", "With r²SCAN, VASP also relaxed the states that are stable or nearly so in a larger supercell, of 128 atoms whose images lie 16.1 Å apart, and corrected them likewise. That changed their energies by +0.18 eV at +3, +0.16 eV at +2, +0.06 eV at +1, 0.00 eV at 0 and +0.14 eV at −1. DD-RSH-CAM wasn't run in that cell, and its energies at those charges are given the same changes. A still larger cell might move a level by up to as much again, either way. Any other charge takes the change of the nearest one that was repeated.", "As the Fermi level rises through the gap, the defect's charge goes from +2 to +1, then 0, then −1. (+2/+1) lies 0.35 eV above the valence-band top and 2.85 eV below the conduction-band bottom. (+1/0) lies 0.81 eV above the valence-band top and 2.39 eV below the conduction-band bottom. (0/−1) lies 2.72 eV above the valence-band top and 0.48 eV below the conduction-band bottom.", "Counting from the valence-band top, the study from r²SCAN's energies, in HSE06's gap of 2.5 eV, has (+2/+1) at 0.39 eV; (+1/0) at 0.84 eV; (0/−1) at 2.26 eV.", "At a charge of +1, with two unpaired electrons and 65% of the atoms' spin on one Ir, it has 4 Se at 2.39 to 2.47 Å, where Zn had 4 Se at 2.47 Å. At a charge of +2, with one unpaired electron and 59% of the atoms' spin on one Ir, it has 4 Se at 2.37 to 2.41 Å, where Zn had 4 Se at 2.47 Å. At a charge of 0, with three unpaired electrons and 69% of the atoms' spin on one Ir, it has 4 Se at 2.49 Å, where Zn had 4 Se at 2.47 Å. At a charge of −1, with two unpaired electrons and 74% of the atoms' spin on one Ir, it has 4 Se at 2.45 to 2.51 Å, where Zn had 4 Se at 2.47 Å, and lies 0.3 Å off the site.", "The defect's own relaxation in DD-RSH-CAM gained 0.08 eV at +3, 0.06 eV at +2, 0.04 eV at +1, 0.02 eV at 0, 0.01 eV at −1, 0.04 eV at −2 and 0.98 eV at −3.", "At a charge of +1 the defect can capture an electron from the conduction-band bottom, which frees 2.39 eV. The atoms then move, by 2.9 amu^½ Å in mass-weighted distance, and give 0.36 eV to phonons, so the emission peaks at 2.03 eV. Of that relaxation, 0.08 eV is the correction for the cell's size, mostly for the ions' polarisation beyond it. The motion and its forces are only those within the cell. By the forces that set off that motion, the phonons' mean energy is 25 meV, and so the Huang–Rhys factor is 14. That makes the band 0.22 eV wide at half its height in the cold, and 0.33 eV at 300 K. The two states' parabolas cross 2.9 eV up, which is the classical barrier to capture without light. Any error in DD-RSH-CAM's gap passes into these energies. Stiff modes rule the phonons' mean energy, so the Huang–Rhys factor is a lower bound. This isn't the light of a transition within Ir's own d or f shells, which wasn't calculated. This hybrid's light, as it's calculated here, wasn't checked against measurement.", "Where Ir has a partly filled d or f shell, its levels are less sure, since its starting structures and spins come from semilocal functionals, and a hybrid too can misplace such a shell."]}, "run_times": ["HSE06 single point, with a search for lower states, in our DFT code, 2 runs (64 atoms): 278 to 305 s each on 8 vCPUs (AMD EPYC).", "HSE06 relaxation, with a search for lower states, in our DFT code, 10 runs (64 atoms): 144 to 1,927 s each on 8 vCPUs (AMD EPYC, Intel Xeon).", "HSE06 band edges of the host in our DFT code, 2 runs (16 atoms): 53 to 92 s each on 16 vCPUs (Intel Xeon).", "HSE06 relaxation of the host's own cell in our DFT code (16 atoms): 105 s on 8 vCPUs (Intel Xeon).", "DD-RSH-CAM single point, with a search for lower states, in our DFT code, 2 runs (64 atoms): 599 to 708 s each on 8 vCPUs (Intel Xeon).", "DD-RSH-CAM relaxation, with a search for lower states, in our DFT code, 10 runs (64 atoms): 508 to 4,875 s each on 8 vCPUs (AMD EPYC, Intel Xeon).", "DD-RSH-CAM band edges of the host in our DFT code, 2 runs (16 atoms): 64 to 142 s each on 16 vCPUs (AMD EPYC, Intel Xeon).", "DD-RSH-CAM relaxation of the host's own cell in our DFT code (16 atoms): 224 s on 8 vCPUs (Intel Xeon).", "HSE06 single point of a reference in our DFT code, 2 runs (1 to 2 atoms): 16 to 24 s each on 8 vCPUs (AMD EPYC).", "r²SCAN single point, with a search for lower states, in our DFT code, 5 runs (64 atoms): 78 to 453 s each on 8 vCPUs (AMD EPYC, Intel Xeon).", "r²SCAN single point of a reference in our DFT code, 2 runs (1 to 2 atoms): 5 to 10 s each on 8 vCPUs (AMD EPYC)."]}